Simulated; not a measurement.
{"formula": "ThNi2B2C", "space_group": "I4/mmm", "property": "Bader charges", "method": {"name": "r²SCAN, with Bader's analysis of the density", "program": "our DFT code", "known_error": "In our tests on over 100 crystals, our DFT code's and VASP's mean charges of an element differed by 0.01 e in the median, and by about 0.3 e at most, in perchlorates, where our DFT code's match a calculation with all the electrons."}, "notes": ["A Bader charge is not an oxidation state: in a salt it's usually smaller, and in an alloy it also counts how the atoms share the space.", "Our own script averages the atoms' charges, and gives any maximum of the density on a bond between two like atoms of a non-metal or metalloid to those atoms.", "Electrons between the atoms, as in an electride, count as an atom's unless the density has a maximum there.", "The values leave out spin–orbit coupling."], "structure": {"cell": {"a": 3.69, "c": 10.083}, "sites": [["Th", "2a", 0, 0, 0], ["Ni", "4d", 0, 0.5, 0.25], ["B", "4e", 0, 0, 0.3504], ["C", "2b", 0, 0, 0.5]], "relaxed_in": "r²SCAN", "starting_structure": "a calculated one from the Materials Project"}, "values": {"mean_charges_e": {"Th": 2.0, "Ni": -0.18, "B": 0.41, "C": -2.48}, "mean_basin_volumes_Å3": {"Th": 18.8, "Ni": 11.8, "B": 6.7, "C": 12.9}}, "ground_state": {"method": "r²SCAN", "program": "our DFT code", "energy_above_hull_meV_per_atom": 0, "magnetic_order": "none"}, "run_times": {"this_property": ["Our DFT code, r²SCAN single point with Bader charges (6 atoms, 1,600 k-points): 16 s on 4 vCPUs (AMD EPYC)."]}}